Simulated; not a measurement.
{"formula": "Ba2Sn3O8", "space_group": "C2/m", "property": "core-level binding energy in X-ray photoemission", "of": {"line": "Ba 3d5/2"}, "method": {"name": "HSE06 without the valence electrons' spin–orbit coupling, with a core electron taken out of one atom in a supercell of 52 atoms, and the valence electrons relaxed (ΔSCF)", "program": "dft", "known_error": "In our tests without moments, this calculation in HSE06 put 15 measured lines of elements past Ti too low by 0.4 to 2.8 eV, and in our runs it put the 3d lines of Ba and Cs about 5 eV below estimates that add r²SCAN's shift to the metal's measured line, so only differences between one element's crystals should be set against measurements."}, "notes": ["The hole leaves the supercell charged. The DFT code adds 0.58 eV for its periodic images, with the electrons' permittivity of 3.3 to 3.7 that it gives in r²SCAN.", "Counted from the valence band's top, an energy tells as much of that top as of the atom's charge, and a spectrum that is counted from the Fermi level would lie higher.", "The energies are the calculation's own, with no measured line to set their scale. In the supercell, the DFT code's search for a lower state of the electrons was off. Satellites, vibrations and surfaces are left out.", "The remaining notes are on the crystal's structure and ground state.", "The gap in r²SCAN is typically 20 to 30% too narrow, by our tests."], "values": {"binding_energy_from_the_valence_band_top_eV": 772.9, "counted_from": "the valence band's top"}, "structure": {"cell": {"a": 12.628, "b": 6.49, "c": 5.475, "beta": 110.01}, "sites": [["Ba", "4i", 0.2822, 0, 0.832], ["Sn", "2a", 0, 0, 0], ["Sn", "4h", 0, 0.2594, 0.5], ["O", "4i", 0.0914, 0, 0.4031], ["O", "4i", 0.3966, 0, 0.5215], ["O", "8j", 0.0929, 0.2169, 0.8853]], "relaxed_in": "r²SCAN", "starting_structure": "a calculated one, made by putting other elements into a structure from the Materials Project or the Crystallography Open Database and relaxing it with the learned potential PET-OMat"}, "ground_state": {"method": "r²SCAN", "program": "dft", "energy_above_hull_meV_per_atom": 46, "magnetic_order": "none"}, "notes_on_the_results": {"notes": ["The same calculation in plain r²SCAN gives 776.59 eV. Part of that difference is the core's own, and alike in all of the element's crystals."]}, "run_times": {"this_property": ["HSE06 single point (13 atoms, 36 k-points): 11 s on 16 vCPUs (AMD EPYC).", "r²SCAN DFPT permittivity and Born charges with their ground state (13 atoms, 100 k-points, 100-point k-mesh for the density and further k-points of its own for the field's response): 15 s on 16 vCPUs (AMD EPYC).", "pydefect, image-charge correction: 1 s on 4 vCPUs (Intel Xeon).", "HSE06 ΔSCF core-level binding energy from a ground state and a spin-polarised core-hole run (52 atoms, 9 k-points): 27 min on 16 vCPUs (AMD EPYC).", "r²SCAN single point (13 atoms, 36 k-points): 5 s on 4 vCPUs (AMD EPYC).", "r²SCAN ΔSCF core-level binding energy from a ground state and a spin-polarised core-hole run (52 atoms, 9 k-points): 47 s on 16 vCPUs (AMD EPYC).", "Together these used 7.5 vCPU-hours."]}}